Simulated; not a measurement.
{"formula": "Tl3Pu2TiSe6", "space_group": "C2/m", "property": "Bader charges", "method": {"name": "r²SCAN+rVV10, with Bader's analysis of the density", "program": "our DFT code", "known_error": "In our tests on over 100 crystals, our DFT code's and VASP's mean charges of an element differed by 0.01 e in the median, and by about 0.3 e at most, in perchlorates, where our DFT code's match a calculation with all the electrons."}, "notes": ["A Bader charge is not an oxidation state: in a salt it's usually smaller, and in an alloy it also counts how the atoms share the space.", "Our own script averages the atoms' charges, and gives any maximum of the density on a bond between two like atoms of a non-metal or metalloid to those atoms.", "The values leave out spin–orbit coupling.", "The remaining notes are on the crystal's structure and ground state.", "A partly filled 5f shell has several states in r²SCAN, and a calculation can end in one that is up to 0.1 eV per atom above the lowest, with another gap and another ranking of the magnetic orders.", "r²SCAN puts the filled 5f levels of plutonium too high and the empty ones too low, so the real gap may be much wider than r²SCAN's. The ground state leaves out spin–orbit coupling, which may narrow or close its gap.", "r²SCAN+rVV10 can choose the wrong magnetic order, or give one to a crystal that really has none."], "caution": "The crystal's structure or ground state is in some doubt; see the notes after the results.", "values": {"mean_charges_e": {"Tl": 0.55, "Pu": 1.69, "Ti": 1.62, "Se": -1.11}, "mean_basin_volumes_Å3": {"Tl": 30.2, "Pu": 21.5, "Ti": 11.3, "Se": 31.4}}, "structure": {"cell": {"a": 7.097, "b": 12.354, "c": 7.983, "beta": 107.57}, "sites": [["Tl", "2a", 0, 0, 0], ["Tl", "4g", 0, 0.326, 0], ["Pu", "4h", 0, 0.1646, 0.5], ["Ti", "2d", 0, 0.5, 0.5], ["Se", "4i", 0.2605, 0, 0.7105], ["Se", "8j", 0.2194, 0.3464, 0.6989]], "relaxed_in": "r²SCAN+rVV10", "starting_structure": "a calculated one from the Alexandria database"}, "ground_state": {"method": "r²SCAN+rVV10", "program": "our DFT code", "energy_above_hull_meV_per_atom": 30, "magnetic_order": "antiferromagnetic"}, "notes_on_the_results": {"notes": ["The remaining notes are on the crystal's structure and ground state.", "The ground state's moments on plutonium are the spins alone, without the orbital moments that spin–orbit coupling brings. The real moments on plutonium, and their order, may be quite different, or they may vanish.", "In its magnetic order, a distortion strains the crystal by up to 0.9% and shifts atoms by up to 0.02 Å, which is averaged out in the structure that is given.", "A further run with spin–orbit coupling ended with markedly other moments than the ground state's, which may or may not be the coupling's doing."]}, "run_times": {"this_property": ["Our DFT code, r²SCAN+rVV10 single point with Bader charges (24 atoms, 72 k-points, spin-polarised): 8.0 min on 16 vCPUs (Intel Xeon)."]}}